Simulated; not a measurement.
{"formula": "CuAl2", "space_group": "I4/mcm", "property": "the elastic constants, and the bulk, shear and Young's moduli", "method": {"name": "small strains, starting from the crystal as relaxed in BEEF-vdW", "program": "VASP 6.6.1", "run_in": "BEEF-vdW", "as_run": ["VASP strained the relaxed crystal, in BEEF-vdW."], "in_general": "The cell is strained slightly along each independent direction, its atoms are relaxed, and the elastic constants are read from the stresses, in the ground state's own method and magnetic order. The moduli are Hill's means for a dense polycrystal at 0 K. They say how a perfect crystal gives at first, and nothing of when it yields or breaks. Our DFT code, VASP or ABINIT gives the forces and stresses, and our own scripts fit the constants to them. Outside our DFT code they also relax the atoms, and they correct VASP's stress for its cutoff."}, "notes": ["VASP strained the relaxed crystal, in BEEF-vdW."], "values": {"bulk_modulus_in_GPa": 97, "shear_modulus_in_GPa": 37, "Young's_modulus_in_GPa": 100}, "structure": {"cell": {"a": 6.092, "c": 4.843}, "sites": [["Cu", "4a", 0, 0, 0.25], ["Al", "8h", 0.1569, 0.6569, 0]], "relaxed_in": "BEEF-vdW", "starting_structure": "a measured one from the Crystallography Open Database"}, "notes_on_the_results": {"notes": ["Elastic constants in GPa (atoms relaxed under strains of about 2%, x along a and y in the plane of a and b): C₁₁ = 168, C₁₂ = 67.7, C₁₃ = 54.3, C₃₃ = 186, C₄₄ = 22.7, C₆₆ = 43.0.", "A polycrystal, by Hill's mean: bulk modulus 97.3 GPa, shear modulus 37.5 GPa, Young's modulus 99.6 GPa, Poisson's ratio 0.33."]}, "run_times": {"this_calculation": ["The learned potential PET-OMat, finite-difference Hessian to precondition DFT's relaxation, 4 runs (6 atoms): 13 to 15 s each on 4 vCPUs (AMD EPYC), summing to 56 s.", "VASP, BEEF-vdW relaxation in a fixed cell for the elastic constants, 4 runs (6 atoms, 14×14×14 k-mesh): from 3.5 min to 9.2 min (both of those: 3 steps) on 16 vCPUs (AMD EPYC), summing to 23 min.", "Together these used 6.2 vCPU-hours."]}}